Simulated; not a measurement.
{"formula": "YMgSn", "space_group": "P-62m", "property": "orbital make-up of the electronic states", "method": {"name": "r²SCAN, with Löwdin's projections of the states", "program": "our DFT code", "known_error": "In our tests on 61 crystals, our DFT code and VASP agreed within 0.05 eV on a centre and 1 point on a share nine times in ten, but another choice of orbitals often changes a share by 10 to 60% of itself, and typically moves a centre by 0.1 eV, or by 0.3 for an early metal's d and 0.7 for a metal's p."}, "notes": ["Our DFT code projects the states on free atoms' orbitals, made orthogonal by Löwdin's method, and our own script averages over energy, so counts and shares are approximate.", "A shell's centre is the mean energy of the middle 80% of its filled states, over all its element's atoms, and its marks are the means around their 10% and 90% points. Its count includes its share of the bonds, so a formally empty shell has one too.", "Energies are from the Fermi level, and states are counted down to −17 eV. A shell may have gaps between its marks, so its centre is a mean and needn't be a level. Weight in a distant band can pull a mark far out, and the centre too.", "Densities of states are of both spins, and are converged to about 5%, except beside narrow peaks and in dips. Those at the Fermi level are averaged over about 0.1 eV, so beside a steep edge they take in its tail.", "The rest of the states lies in shells that aren't named, such as most elements' outer s, or in no orbital, as between the atoms. Most metals' empty p shells aren't projected on, so their neighbours' counts and shares take in part of that weight.", "The d shell of Y is wide enough to take in part of the neighbours' states, so its weight in the filled states and at the Fermi level can be too high.", "These states are calculated without spin–orbit coupling, which would split Sn 5p.", "The remaining notes are on the crystal's structure and ground state.", "r²SCAN can give a metal moments that are too large, or that the real one lacks, and can choose the wrong order."], "values": {"filled_shells": {"Y 4d": {"electrons_per_atom": 2.3, "centre_eV": -2.06, "lower_mark_eV": -6.0, "upper_mark_eV": -0.3}, "Sn 5s": {"electrons_per_atom": 1.5, "centre_eV": -8.1, "lower_mark_eV": -9.0, "upper_mark_eV": -5.6}, "Sn 5p": {"electrons_per_atom": 3.7, "centre_eV": -2.71, "lower_mark_eV": -4.5, "upper_mark_eV": -1.4}}, "states_at_the_fermi_level_per_eV_per_atom": 0.46, "mean_states_per_eV_per_atom_in_ranges_from_the_fermi_level": {"−1.5 to 0 eV": 0.32, "−0.3 to 0 eV": 0.33, "0 to 0.3 eV": 0.59, "0 to 1.5 eV": 0.65}, "shares_at_the_fermi_level_percent": {"Y 4d": 67, "Sn 5p": 10, "Sn 5s": 1, "the rest": 23}, "states_at_the_fermi_level_per_eV_per_atom_of_its_element": {"Y 4d": 0.92, "Sn 5s": 0.013, "Sn 5p": 0.13}}, "structure": {"cell": {"a": 7.717, "c": 4.445}, "sites": [["Y", "3f", 0.4051, 0, 0], ["Mg", "3g", 0.7489, 0, 0.5], ["Sn", "1a", 0, 0, 0], ["Sn", "2d", "1/3", "2/3", 0.5]], "relaxed_in": "r²SCAN", "starting_structure": "a calculated one from the Alexandria database"}, "ground_state": {"method": "r²SCAN", "program": "our DFT code", "energy_above_hull_meV_per_atom": 70, "magnetic_order": "ferromagnetic"}, "notes_on_the_results": {"notes": ["Within 1.5 eV of the Fermi level the density of states, per eV and atom and averaged over about 0.1 eV, is highest (0.79) at +1.35 eV. Within 1.5 eV of the Fermi level it is lowest (0.13) at −1.05 eV.", "The remaining notes are on the crystal's structure and ground state.", "The crystal lies 70 meV per atom above another structure of this formula, one built by analogy with a form of TbMgSn, in space group I4/mmm."]}, "run_times": {"this_property": ["Our DFT code, r²SCAN single point with density of states (9 atoms, 288 k-points, 1,500-point k-mesh for the density of states, spin-polarised): 1.8 min on 16 vCPUs (Intel Xeon)."]}}